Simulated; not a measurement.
{"material": "amorphous SiO₂/largely crystalline HfO₂ with an oxide layer of 75% Al and 25% Li", "family": "dipole layers between amorphous silica and largely crystalline hafnia", "design": {"dopant": "Al", "codopant": "Li", "share": 25}, "added_cations_1e14_per_cm2": {"Al": 5.44, "Li": 1.81}, "method": "Learned potentials made this structure. NEP89 quenched the two films, and PET-MAD relaxed them, and then, with every mass set to 25 u, melted the middle of the stack at 5000 K, held it at 3200 K for 4.5 ps, cooled it to 1400 K in 9 ps and then to 100 K, and relaxed it. r²SCAN at 500 eV (PAW, Γ point, dipole correction) then relaxed it for up to 12 steps, towards 0.12 eV/Å. Atoms tagged 0 stayed where the potentials put them, and those tagged 2 moved as one body. The undoped stacks' and crystalline oxides' values were calculated beforehand in the DFT code, with the same PAW files. A threshold shift is the vacuum step of a blank, which is the same stack with a layer of HfO₂, less this stack's.", "check_against_measurements": "This method missed its check: for six elements, differences between mean shifts were 0.32 V off, where 0.25 was allowed and predicting no change gives 0.44. That supports a large change's direction, and not its size. The other quantities are unchecked. Measured with Al alone, in other stacks: +40 mV for each 10¹⁴/cm² (Suarez-Segovia et al., IEEE Electron Device Letters), and +0.12 V for 0.56 nm of its oxide (Zheng et al., IEEE Transactions on Electron Devices, 2022). No measured shift was compared for Li.", "limits": "There is no silicon channel, gate metal or fixed charge, and the layer was put at the interface by hand. The potentials have no explicit long-range electrostatics. PET-MAD's energies favour large dipoles more than r²SCAN's do, so it probably exaggerates differences between layers. The slab's free faces can set its gap. The melt's height is fixed by an assumed volume for each oxide, which the added thickness mostly repeats.", "note": "This is one small glass. Its step scatters from glass to glass by 0.6 to 1.2 V, depending on the layer, so only the mean of many is a prediction. A state's shares are as the DFT code divides it among the atoms, and another division would give other shares.", "zero_of_the_shifts": "The blank only adds HfO₂ to HfO₂, which should shift nothing, yet its vacuum step lies 0.26 ± 0.05 V from that of the stack with no layer, for an unknown cause. So the zero of these shifts is unsure by about that much, and those from the blank were mostly more negative than the measured ones.", "threshold_shift_of_all_cells_V": {"mean": -0.305, "standard_error": 0.081, "cells": 128, "mean_from_the_stack_with_no_layer": -0.041}, "r2SCAN": {"vacuum_step_hafnia_less_silica_eV": -1.256, "slab_gap_eV": 4.3, "highest_filled_state_shares": {"Si": 0.0, "O": 0.94, "Hf": 0.05, "Al": 0.01, "Li": 0.0}, "lowest_empty_state_shares": {"Si": 0.0, "O": 0.38, "Hf": 0.62, "Al": 0.0, "Li": 0.0}, "threshold_shift_V": -0.657, "largest_force_left_eV_per_angstrom": 0.062, "dopants": {"Al": {"effective_coordination_number": 4.04, "oxygen_bond_angstrom": 1.789, "share_of_its_oxygens_on_Si": 0.35, "share_of_its_oxygens_on_Hf": 0.59}, "Li": {"effective_coordination_number": 3.62, "oxygen_bond_angstrom": 2.005, "share_of_its_oxygens_on_Si": 0.38, "share_of_its_oxygens_on_Hf": 0.62}}, "Si_O_Si_bridges": 44, "oxygens_on_one_Si": 8, "O_O_bonds": 0}, "structure_from_the_learned_potentials": {"cell_angstrom": [10.5, 10.5, 28.0], "elements": "Si Si O O O O Si Si O Si Si Si O O Si O O O O O Si Si Si O Si Si O O Si Si O Si O O O O O Si Si O O O O O O O O O O O Si O Si O O O Si O O O Si O O O O O O O O Si Si O O O O O O O O Hf Hf O Hf Hf O O Hf O O Hf Hf O O O Hf O O O O O O O Hf O O Hf Hf Hf Hf O O Hf Hf O O O Hf Hf O O O O O O Hf O O Hf Hf O O O O Hf O O Hf O O O Hf O Hf O O O O Al O O O O Al Al Al Al Al O Li Li O O", "tags": "010100010111011111010101011000001110111100011011101101011010000110011010122222112222222112211212121211111112222112212221112122121212211111221111111111111111111111", "positions_angstrom": [[0.085, 1.847, 6.146], [1.107, 8.217, 9.198], [5.733, 1.923, 8.808], [1.535, 2.579, 11.146], [9.48, 2.924, 5.514], [9.494, 8.159, 6.085], [8.336, 3.964, 6.141], [0.862, 8.885, 13.236], [6.788, 7.422, 5.856], [3.115, 2.327, 10.997], [6.792, 2.295, 10.024], [2.863, 9.784, 11.381], [6.843, 3.628, 5.567], [3.227, 6.351, 11.501], [4.426, 7.345, 11.065], [4.002, 2.859, 12.189], [7.006, 5.098, 12.852], [10.069, 9.302, 12.37], [8.656, 5.58, 6.037], [8.493, 7.413, 13.147], [0.212, 9.227, 6.437], [0.38, 3.705, 11.011], [4.4, 2.756, 8.413], [9.467, 4.539, 14.081], [8.275, 7.118, 6.517], [8.705, 7.262, 9.68], [1.782, 9.096, 10.38], [4.267, 8.167, 5.074], [3.259, 9.254, 5.824], [3.869, 7.798, 8.193], [1.657, 8.867, 5.713], [5.261, 3.991, 5.828], [0.128, 2.19, 14.286], [8.182, 5.907, 10.446], [8.967, 1.666, 16.632], [4.216, 2.88, 5.202], [4.113, 8.795, 11.75], [7.062, 1.007, 12.861], [6.874, 5.302, 11.2], [3.575, 3.192, 9.698], [1.594, 2.156, 5.596], [10.28, 0.24, 5.95], [2.362, 7.375, 8.62], [4.697, 7.835, 9.54], [2.033, 9.962, 12.772], [8.092, 7.309, 8.138], [8.288, 1.871, 9.505], [3.341, 0.713, 10.817], [6.597, 3.878, 10.468], [3.715, 9.208, 7.395], [9.462, 2.972, 13.504], [8.219, 8.474, 10.672], [5.203, 6.975, 5.753], [8.079, 2.086, 13.536], [8.313, 3.641, 7.722], [7.585, 9.972, 12.815], [8.546, 8.764, 12.263], [0.012, 2.103, 7.747], [10.345, 7.29, 9.652], [4.516, 6.73, 7.193], [3.172, 1.799, 5.873], [5.078, 5.465, 5.128], [3.427, 1.845, 7.484], [0.946, 5.13, 11.529], [10.204, 3.756, 9.55], [3.462, 0.288, 5.317], [4.916, 3.97, 7.44], [5.745, 6.451, 11.28], [6.588, 1.427, 11.368], [9.313, 2.744, 8.615], [2.003, 5.931, 12.487], [0.502, 9.185, 8.055], [9.03, 4.255, 17.241], [4.303, 4.253, 21.113], [1.827, 2.497, 22.871], [4.636, 6.002, 22.925], [9.885, 2.495, 22.925], [1.827, 6.0, 22.872], [5.687, 1.158, 13.773], [7.778, 5.925, 17.304], [3.193, 9.499, 21.398], [7.076, 9.501, 22.869], [5.781, 7.748, 22.499], [0.529, 4.245, 22.5], [4.303, 0.75, 21.114], [1.775, 7.75, 20.912], [0.528, 7.746, 22.499], [4.77, 4.279, 14.418], [3.394, 9.682, 19.332], [0.531, 0.746, 22.501], [8.444, 9.498, 21.398], [1.533, 6.867, 16.114], [6.346, 4.637, 17.792], [9.555, 0.747, 21.113], [0.269, 2.217, 16.296], [7.026, 7.746, 20.912], [6.721, 0.634, 17.687], [1.827, 9.498, 22.871], [8.906, 7.713, 17.201], [7.077, 6.001, 22.872], [3.577, 9.738, 15.231], [8.778, 9.264, 19.224], [4.581, 4.16, 18.634], [5.863, 2.6, 19.041], [6.093, 2.487, 16.067], [10.119, 7.747, 18.846], [10.079, 4.107, 18.996], [3.192, 6.002, 21.398], [5.778, 0.748, 22.5], [4.635, 9.499, 22.925], [7.073, 2.498, 22.87], [1.91, 8.808, 16.335], [7.366, 9.154, 17.732], [9.886, 5.996, 22.923], [1.776, 4.249, 20.915], [5.937, 9.346, 19.185], [8.442, 2.496, 21.399], [8.443, 5.997, 21.398], [4.633, 2.502, 22.926], [0.773, 2.517, 18.397], [3.479, 4.642, 16.972], [7.318, 5.862, 15.277], [9.553, 4.244, 21.114], [8.615, 2.725, 19.323], [3.193, 2.501, 21.398], [7.025, 0.748, 20.914], [9.665, 3.173, 11.923], [5.778, 4.25, 22.501], [7.458, 2.643, 17.555], [7.023, 4.25, 20.915], [8.821, 5.98, 19.247], [1.776, 0.751, 20.913], [9.554, 7.748, 21.111], [5.174, 0.772, 15.913], [6.346, 7.345, 17.834], [3.947, 5.989, 19.298], [5.22, 0.745, 19.168], [1.314, 4.07, 16.04], [4.304, 7.751, 21.111], [9.885, 9.496, 22.924], [2.113, 0.869, 18.588], [0.805, 5.762, 18.498], [4.588, 7.867, 18.82], [1.032, 8.985, 18.155], [1.468, 0.638, 16.676], [3.807, 7.993, 17.019], [3.329, 2.402, 19.301], [8.339, 5.834, 13.812], [1.272, 7.325, 12.972], [3.44, 2.216, 14.938], [2.3, 5.043, 13.806], [6.14, 9.41, 15.954], [4.742, 8.397, 15.482], [1.838, 5.462, 17.102], [4.676, 2.653, 13.731], [5.795, 5.651, 14.287], [3.056, 4.025, 15.195], [0.715, 9.193, 14.796], [2.381, 0.592, 14.433], [0.662, 5.385, 14.786], [4.963, 7.124, 14.381], [3.989, 0.803, 17.535]]}, "structure_after_r2SCAN": {"cell_angstrom": [10.5, 10.5, 28.0], "elements": "Si Si O O O O Si Si O Si Si Si O O Si O O O O O Si Si Si O Si Si O O Si Si O Si O O O O O Si Si O O O O O O O O O O O Si O Si O O O Si O O O Si O O O O O O O O Si Si O O O O O O O O Hf Hf O Hf Hf O O Hf O O Hf Hf O O O Hf O O O O O O O Hf O O Hf Hf Hf Hf O O Hf Hf O O O Hf Hf O O O O O O Hf O O Hf Hf O O O O Hf O O Hf O O O Hf O Hf O O O O Al O O O O Al Al Al Al Al O Li Li O O", "tags": "010100010111011111010101011000001110111100011011101101011010000110011010122222112222222112211212121211111112222112212221112122121212211111221111111111111111111111", "positions_angstrom": [[0.085, 1.847, 6.146], [1.09, 8.196, 9.19], [5.733, 1.923, 8.808], [1.524, 2.543, 11.133], [9.48, 2.924, 5.514], [9.494, 8.159, 6.085], [8.336, 3.964, 6.141], [0.818, 8.826, 13.209], [6.788, 7.422, 5.856], [3.105, 2.282, 10.995], [6.793, 2.254, 10.018], [2.822, 9.745, 11.384], [6.843, 3.628, 5.567], [3.211, 6.285, 11.496], [4.396, 7.304, 11.065], [3.986, 2.796, 12.198], [6.94, 5.048, 12.839], [10.027, 9.231, 12.34], [8.656, 5.58, 6.037], [8.446, 7.348, 13.153], [0.212, 9.227, 6.437], [0.362, 3.658, 11.013], [4.4, 2.756, 8.413], [9.382, 4.452, 14.065], [8.275, 7.118, 6.517], [8.69, 7.22, 9.677], [1.741, 9.064, 10.388], [4.267, 8.167, 5.074], [3.259, 9.254, 5.824], [3.869, 7.798, 8.193], [1.657, 8.867, 5.713], [5.261, 3.991, 5.828], [0.022, 2.086, 14.28], [8.162, 5.859, 10.432], [8.834, 1.534, 16.618], [4.216, 2.88, 5.202], [4.062, 8.744, 11.763], [6.995, 0.923, 12.837], [6.847, 5.259, 11.184], [3.576, 3.165, 9.708], [1.594, 2.156, 5.596], [10.28, 0.24, 5.95], [2.362, 7.375, 8.62], [4.678, 7.826, 9.55], [1.98, 9.921, 12.768], [8.092, 7.309, 8.138], [8.292, 1.856, 9.496], [3.316, 0.667, 10.814], [6.584, 3.827, 10.472], [3.715, 9.208, 7.395], [9.386, 2.892, 13.48], [8.18, 8.414, 10.673], [5.203, 6.975, 5.753], [7.99, 2.032, 13.496], [8.313, 3.641, 7.722], [7.54, 9.897, 12.817], [8.504, 8.696, 12.262], [0.012, 2.103, 7.747], [10.33, 7.261, 9.635], [4.516, 6.73, 7.193], [3.172, 1.799, 5.873], [5.078, 5.465, 5.128], [3.427, 1.845, 7.484], [0.909, 5.087, 11.533], [10.192, 3.75, 9.556], [3.462, 0.288, 5.317], [4.916, 3.97, 7.44], [5.721, 6.41, 11.247], [6.566, 1.345, 11.332], [9.313, 2.744, 8.615], [1.978, 5.877, 12.481], [0.502, 9.185, 8.055], [8.894, 4.137, 17.227], [4.127, 4.144, 21.096], [1.65, 2.388, 22.854], [4.459, 5.893, 22.908], [9.709, 2.386, 22.909], [1.65, 5.891, 22.855], [5.621, 1.047, 13.748], [7.627, 5.809, 17.301], [3.016, 9.39, 21.381], [6.899, 9.392, 22.853], [5.604, 7.639, 22.483], [0.353, 4.136, 22.484], [4.127, 0.641, 21.097], [1.599, 7.641, 20.896], [0.352, 7.637, 22.482], [4.7, 4.186, 14.442], [3.231, 9.579, 19.308], [0.355, 0.637, 22.484], [8.267, 9.389, 21.381], [1.401, 6.738, 16.08], [6.196, 4.521, 17.76], [9.379, 0.638, 21.096], [0.125, 2.112, 16.288], [6.849, 7.637, 20.896], [6.584, 0.523, 17.684], [1.65, 9.389, 22.854], [8.756, 7.596, 17.193], [6.901, 5.892, 22.856], [3.453, 9.622, 15.224], [8.614, 9.147, 19.225], [4.439, 4.05, 18.629], [5.721, 2.491, 19.02], [5.972, 2.369, 16.036], [9.954, 7.629, 18.839], [9.927, 3.998, 18.99], [3.016, 5.893, 21.381], [5.602, 0.64, 22.484], [4.458, 9.39, 22.908], [6.897, 2.389, 22.853], [1.782, 8.672, 16.319], [7.217, 9.038, 17.719], [9.71, 5.887, 22.906], [1.599, 4.14, 20.898], [5.781, 9.238, 19.164], [8.266, 2.387, 21.382], [8.266, 5.888, 21.381], [4.456, 2.393, 22.909], [0.636, 2.436, 18.37], [3.348, 4.526, 16.969], [7.235, 5.772, 15.264], [9.377, 4.136, 21.097], [8.475, 2.606, 19.308], [3.016, 2.392, 21.381], [6.849, 0.639, 20.897], [9.649, 3.096, 11.91], [5.601, 4.141, 22.485], [7.325, 2.523, 17.533], [6.846, 4.141, 20.898], [8.665, 5.864, 19.235], [1.599, 0.642, 20.896], [9.377, 7.639, 21.094], [5.051, 0.655, 15.902], [6.203, 7.223, 17.846], [3.792, 5.882, 19.285], [5.083, 0.639, 19.163], [1.206, 3.954, 15.998], [4.128, 7.642, 21.094], [9.709, 9.387, 22.908], [1.986, 0.78, 18.553], [0.65, 5.647, 18.468], [4.442, 7.755, 18.81], [0.864, 8.839, 18.116], [1.336, 0.539, 16.664], [3.679, 7.867, 17.001], [3.188, 2.303, 19.286], [8.269, 5.766, 13.809], [1.264, 7.28, 12.948], [3.364, 2.114, 14.92], [2.252, 4.974, 13.796], [6.004, 9.283, 15.952], [4.613, 8.281, 15.467], [1.692, 5.338, 17.08], [4.634, 2.562, 13.749], [5.718, 5.554, 14.274], [2.966, 3.924, 15.177], [0.622, 9.101, 14.771], [2.274, 0.511, 14.454], [0.585, 5.271, 14.739], [4.874, 7.02, 14.364], [3.86, 0.707, 17.516]]}, "run_times": ["melt and quench of 2 cells with the learned potential PET-MAD, 64 runs (162 atoms): 2,732 to 5,122 s each on 4 vCPUs (AMD EPYC, Intel Xeon).", "r²SCAN relaxation, 128 runs (162 atoms): 128 to 1,038 s each on 16 vCPUs (AMD EPYC, Intel Xeon).", "HSE06 single point, 4 runs (162 atoms): 562 to 957 s each on 16 vCPUs (AMD EPYC, Intel Xeon)."]}